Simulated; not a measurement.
{"what": "the O 1s and Si 2p XPS lines at a defect", "defect": "a dangling bond on O, backed by one Si", "place": "5.4 Å into the amorphous SiO₂ from interface 1, stretched Si(001) under SiO₂", "stack": "SiO₂ on stretched Si(001)", "series": ["XPS lines: the dangling bond left at site 115 in a stack of SiO₂ on Si(001) (model 3), and in stacks of the same bonding, by the stack's biaxial strain", "XPS lines: the dangling bonds of one stack, in a stack of SiO₂ on stretched Si(001)"], "model": "The clean cell has 208 atoms and is 11.1 × 11.1 Å in the plane. It repeats 18 Å of Si and 12 Å of amorphous SiO₂, with no vacuum. In the plane the Si is stretched by 1.5% from r²SCAN's lattice constant (a = 5.444 Å), and the oxide with it. The film is one small, fully bonded network of about 2.1 g/cm³, which stands in for the glass. The channel's atoms with one, two and three bonds to O number 2, 5 and 2 at interface 1, and 2, 5 and 0 at interface 2. The cell has the bonds of a model of SiO₂ on Si(001). That is one of 48 networks that were annealed by switching bonds under a model of springs, with six H atoms on chosen sorts of site. The learned potential PET-MAD relaxed the lowest, and r²SCAN chose among eight for a low energy, a clean gap, a small field in the channel and a usual density. The cell was aged until 47 anneals and pushes with PET-MAD proposed nothing that r²SCAN put 0.01 eV lower. r²SCAN then relaxed its atoms and its period. A real interface has many local structures, and this is only one. The disorder of so small a cell leaves a built-in field of about 0.5 V/nm in the film, in HSE06, which shifts its levels with depth.", "method": "XPS binding energies by ΔSCF in VASP 6.6.1, with plane waves to 420 eV and PAW potentials, in the screened hybrid HSE06, the meta-GGA r²SCAN and the GGA PBEsol, each self-consistent. A binding energy is the total energy with one core electron taken from one atom, less the ground state's, with the atoms held. The valence electrons relax about the hole. The hole is spherical and has no spin, and the other core electrons are frozen, so there are no multiplets, spin–orbit splittings, satellites or widths. The structures were relaxed beforehand in our DFT code's HSE06. The runs have the one k-point (¼, ¼, ¼). The electron leaves the cell, and the hole's periodic images are removed by this study's own solution of Komsa and Pasquarello's model, with the layers' calculated optical permittivities. That leaves a lone hole at its nearest interface, with the thick layer on each side going on for ever, and with any layer of under 8.5 Å between them as it is. No layer has free carriers. The defect has the lowest form that a search found near its site, from starts that were built by rule or proposed by learned potentials. It's named as it was built, and its bonds show what it became. Only a few of the added and near atoms have a hole. Most near ones were picked for a bond to an added atom or for the largest change of their potential in our DFT code, so they aren't typical. Each charge has the spin that a search for lower electronic states found in our DFT code, and keeps it with the hole. Of the charges that stayed at the defect, those given are up to three that HSE06 has lowest as the Fermi level crosses the gap of Si, with the one at its top, and the neutral one of a bare O vacancy. None under −4 was tried, and those over +4 only for some impurities and added protons. The defect's own images are removed by that model too, with static permittivities, and its cell is lined up with the clean stack at the far atoms. The PAW files are H, O and Si_GW. VASP's warning from BRMIX comes once, as a charged cell's run starts from neutral atoms' densities, and is harmless there. Where mixing didn't settle, a run went on by direct minimisation, and any error from FEXCP is that first try's.", "known_errors": "Against measurements, this study's HSE06 values (r²SCAN's at metals) were off on average by 0.32 eV (28.4%) in 55 shifts of atoms at interfaces or defects (with the right sign in 50 of the 51 of 0.3 eV or more), 0.33 eV (12.1%) in 16 shifts between layers (with the right sign in 16 of the 16 of 0.3 eV or more) and 0.42 eV (42% of a typical shift of 1 eV) in 38 lines counted from another element's or from a metal's Fermi level. Our marks are 25% with nine right signs in ten for each of the first two groups, and 0.5 eV for the third. By those, the first misses. Without GeO₂'s values, whose miss led us to change Ge's PAW file, the first group was 0.29 eV (26.6%) off, and the first misses. 49 more measured values have no calculated one. A measured peak's assignment to a bonding is itself often inferred, and some were measured on another shell, as Ga's and Ge's 3d. Of the shifts in the first two groups, O's 12 were 0.50 eV (32.1%) off; Si's 36 were 0.20 eV (10.8%) off. As a test of the frozen core, HSE06's shifts between gas molecules were set against all-electron ΔSCF in PySCF: O 1s was, on average over 15 shifts, 0.02 eV (1%) off; Si 2p was, on average over 5 shifts, 0.26 eV (12%) too large. In r²SCAN, a cell of twice the area moved six shifts in three clean stacks by up to 0.04 eV (4% of a shift of 1 eV), and a 4 × 4 mesh of k-points by up to 0.01. A shift between two layers includes this model's interface dipole. Its error can only be judged from the band offsets, which have the functional's own error too. Over this study's defects the size checks average 0.02, 0.03 and 0.07 eV at charges 0, ±1 and ±2 (about 9, 3 and 6% of the initial-state changes), though far-reaching forms have none. At ±3 and ±4, where few have one, the correction for the defect's images averages 0.4 eV (25%). No higher charge has one, so those are the least sure. ", "conventions": "A shift is positive where the binding energy is higher, and counts from a layer's mean line in the clean stack: O 1s from that of the amorphous SiO₂ and Si 2p from that of the Si. A mean line is that of the layer's regular inner atoms, with their mean initial state and the mean screening of up to three of them. A shift's initial-state part is that of the core's Kohn–Sham level in the ground state, and its final-state part is the rest, which comes from how the hole is screened. Each binding energy is calculated as a difference from the same line in a gas, and put on an absolute scale by the measured O 1s at 539.9 eV in H₂O (as given in Huang, J. Chem. Theory Comput., 20, 7990, 2024) and Si 2p at 107.3 eV in SiH₄ (as given in Ozaki, arXiv:1607.05544, 2016). A shift uses no measured value. The valence edge of Si is its bulk's, at the layer's middle in the clean stack, in each functional's own bands, and a crystal's includes spin–orbit coupling. Its distance from this cell's last filled level is our DFT code's, with r²SCAN's for PBEsol. A measurement from the Fermi level is higher by that level's height over the edge. An IAO charge is an atom's charge in our DFT code's intrinsic atomic orbitals, in HSE06, without the hole. Atoms keep their numbers in the clean stack. A depth counts from the plane that divides two layers, which an interface's own atoms can lie on either side of. Both interfaces are stretched Si(001) under SiO₂. Added atoms follow the last. A change is an atom's binding energy with the defect, less its own in the clean stack. Places in Å count from the defect's centre, with z across the layers. A size check is what a cell of twice the area, relaxed again, would add to a line's initial-state part, going by the potential at that atom in our DFT code's HSE06. The values don't include it.", "mean_lines_of_the_clean_stack": [{"line": "Si 2p", "layer": "Si", "inner_atoms": 72, "of_which_a_hole_counts_in_the_mean": 1, "shift_eV": "the zero", "Si 2p binding energy from the valence edge of Si, eV": {"HSE06": 99.3, "r²SCAN": 99.43, "PBEsol": 99.75}, "standard_deviation_of_their_initial_state_shifts_in_PBEsol_eV": 0.08, "slope_of_the_layer's_initial_state_shifts_along_z_in_PBEsol_eV_per_nm": -0.02, "part of the line that is screening by the other layers, in the continuum model, eV": 0.02}, {"line": "Si 2p", "layer": "amorphous SiO₂", "inner_atoms": 16, "of_which_a_hole_counts_in_the_mean": 3, "shift_eV": {"HSE06": 4.2, "r²SCAN": 4.31, "PBEsol": 3.92}, "Si 2p binding energy from the valence edge of Si, eV": {"HSE06": 103.5, "r²SCAN": 103.74, "PBEsol": 103.68}, "standard_deviation_of_their_initial_state_shifts_in_PBEsol_eV": 0.25, "slope_of_the_layer's_initial_state_shifts_along_z_in_PBEsol_eV_per_nm": 0.74, "part of the line that is screening by the other layers, in the continuum model, eV": -0.21}, {"line": "O 1s", "layer": "amorphous SiO₂", "inner_atoms": 26, "of_which_a_hole_counts_in_the_mean": 3, "shift_eV": "the zero", "O 1s binding energy from the valence edge of Si, eV": {"HSE06": 532.43, "r²SCAN": 532.73, "PBEsol": 532.91}, "standard_deviation_of_their_initial_state_shifts_in_PBEsol_eV": 0.16, "slope_of_the_layer's_initial_state_shifts_along_z_in_PBEsol_eV_per_nm": 0.74, "part of the line that is screening by the other layers, in the continuum model, eV": -0.24}], "the_same_atoms_in_the_clean_stack": [{"atom": "O114", "place": "5.3 Å into the amorphous SiO₂ from interface 1", "bonds_angstrom": {"H115": 0.96, "Si124": 1.609}, "bond_angles_degrees": [121], "iao_charge": -0.86, "O 1s shift, eV": {"HSE06": -0.27, "r²SCAN": -0.28, "PBEsol": -0.34}, "parts_of_PBEsol's_shift_eV": {"initial_state": -0.66, "final_state": 0.32}}, {"atom": "Si124", "place": "3.8 Å into the amorphous SiO₂ from interface 1", "bonds_angstrom": {"O114": 1.609, "O177": 1.612, "O157": 1.622, "O166": 1.644}, "iao_charge": 1.84, "Si 2p shift, eV": {"HSE06": 3.76, "r²SCAN": 3.87, "PBEsol": 3.49}, "parts_of_PBEsol's_shift_eV": {"initial_state": 1.06, "final_state": 2.43}}], "with_the_defect": [{"charge": "−1", "net_spin_moment_mu_B": 0, "Fermi levels at which our DFT code's HSE06 has it lowest of the charges that stayed at the defect, in eV over the valence edge of Si where that layer comes nearest, in a gap of 0.88 eV": [0.0, 0.88], "place": "5.5 Å into the amorphous SiO₂ from interface 1", "atoms_with_a_hole": [{"atom": "O114", "which": "0.0 Å from the defect's centre", "place": "5.5 Å into the amorphous SiO₂ from interface 1", "bonds_angstrom": {"Si124": 1.533}, "iao_charge": -1.06, "O 1s shift, eV": {"HSE06": -5.43, "r²SCAN": -5.37, "PBEsol": -5.19}, "parts_of_PBEsol's_shift_eV": {"initial_state": -4.63, "final_state": -0.56}, "change_eV": {"HSE06": -5.15, "r²SCAN": -5.09, "PBEsol": -4.85}, "parts_of_PBEsol's_change_eV": {"initial_state": -3.97, "final_state": -0.88}, "size_check_eV": -0.03}, {"atom": "Si124", "which": "1.5 Å from the defect's centre", "place": "4.0 Å into the amorphous SiO₂ from interface 1", "bonds_angstrom": {"O114": 1.533, "O177": 1.663, "O157": 1.675, "O166": 1.697}, "iao_charge": 1.73, "Si 2p shift, eV": {"HSE06": 1.07, "r²SCAN": 1.21, "PBEsol": 0.93}, "parts_of_PBEsol's_shift_eV": {"initial_state": -1.4, "final_state": 2.33}, "change_eV": {"HSE06": -2.69, "r²SCAN": -2.66, "PBEsol": -2.56}, "parts_of_PBEsol's_change_eV": {"initial_state": -2.46, "final_state": -0.1}, "size_check_eV": -0.01}], "near_atoms_angstrom": {"O114": [0.0, 0.0, 0.0], "Si124": [0.02, 0.34, -1.49], "O177": [-1.16, -0.39, -2.4], "O157": [1.43, -0.07, -2.3], "O166": [-0.15, 1.98, -1.9], "O148": [0.88, 1.67, 2.16], "O168": [1.74, 2.45, -0.21], "O162": [-1.08, -0.19, 2.82], "Si142": [0.2, 0.7, 3.23], "Si126": [0.52, 3.13, -1.02], "Si119": [2.11, 2.26, 1.33], "O158": [3.48, -0.47, -0.57], "Si127": [2.9, -0.62, -2.07], "O147": [-0.5, 3.79, 0.05], "Si138": [-1.82, -1.69, -3.03], "O180": [3.43, 1.33, 1.38], "O178": [1.37, -0.25, 3.85]}, "PBEsol's initial-state changes of the near atoms' lines, with no hole, eV": {"O114 1s": -3.97, "Si124 2p": -2.46, "O177 1s": -1.35, "O157 1s": -1.43, "O166 1s": -1.51, "O148 1s": -1.33, "O168 1s": -1.1, "O162 1s": -0.88, "Si142 2p": -0.85, "Si126 2p": -1.07, "Si119 2p": -1.05, "O158 1s": -0.79, "Si127 2p": -0.92, "O147 1s": -0.8, "Si138 2p": -0.83, "O180 1s": -0.81, "O178 1s": -0.74}}], "agreement_of_the_functionals_on_the_changes": {"margin": 0.1, "all methods": {"on_each_atom's_sign": {"agree": 2, "disagree": 0}, "on_each_pair's_order": {"agree": 1, "disagree": 0}}, "r²SCAN against HSE06": {"on_each_atom's_sign": {"agree": 2, "disagree": 0}, "on_each_pair's_order": {"agree": 1, "disagree": 0}, "mean_difference": 0.045, "mean_absolute_difference_as_percent_of_the_mean_size": 1.1, "mean_absolute_difference_in_changes_between_atoms_as_percent_of_their_mean_size": 1.2}, "PBEsol against HSE06": {"on_each_atom's_sign": {"agree": 2, "disagree": 0}, "on_each_pair's_order": {"agree": 1, "disagree": 0}, "mean_difference": 0.215, "mean_absolute_difference_as_percent_of_the_mean_size": 5.5, "mean_absolute_difference_in_changes_between_atoms_as_percent_of_their_mean_size": 6.9}}, "median minutes for one hole on 32 CPUs, with each functional starting from the last one's orbitals": {"PBEsol": 2.1, "r²SCAN": 3.0, "HSE06": 10.3}, "run_times": ["single points of the ground state in VASP, in PBEsol, then r²SCAN, then HSE06, 2 runs (207 to 208 atoms): 1,031 to 1,579 s each on 32 vCPUs (AMD EPYC, Intel Xeon).", "single points with a core hole in VASP, in PBEsol, then r²SCAN, then HSE06, 11 runs (207 to 208 atoms): 694 to 1,947 s each on 32 vCPUs (AMD EPYC, Intel Xeon)."]}